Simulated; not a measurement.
{"formula": "CdTe", "space_group": "P6_422", "property": "point defect", "of": {"defect": "I on Te's site"}, "method": {"name": "r²SCAN+rVV10 supercell at one k-point, searched from several starting structures in PBEsol, corrected for its size, and set against HSE06's band edges", "program": "VASP 6.6.1, with our DFT code for the band edges and the permittivity, and pydefect 0.10.1 for the correction"}, "notes": ["Charges from +1 to −1 were calculated, in a supercell of 54 atoms whose images lie 13.0 Å apart. There, at one mean-value k-point, away from Γ, VASP relaxed eleven defect structures with PBEsol, and then, with r²SCAN+rVV10, the best at each charge that the defect held. A relaxation stops, often at its first step in the second functional, once it is predicted to gain under 4 meV more in the first or 8 meV in the second, and that gain is counted. One that runs out of steps may have up to 50 meV left. The size correction (after Kumagai and Oba) uses a static permittivity of 17.2 to 17.9 by axis.", "Only the nearest neighbours are listed, so longer bonds may be left out.", "The remaining notes are on the crystal's structure and ground state.", "A real form can lie above another if it is made at high pressure or temperature. DFT can also misrank two forms, as r²SCAN puts rutile above anatase, and hcp Co above bcc.", "Without spin–orbit coupling, a narrow gap in r²SCAN+rVV10 of a compound of Sb, Te, Hg or Tl can be too wide as well as too narrow."], "caution": "Some of these results are doubtful; see the notes after them.", "values": {"host_band_gap_eV": 0.92, "stable_charges": [1, 0], "transition_levels": [{"charges": "+1/0", "above_valence_band_eV": 0.92, "below_conduction_band_eV": 0.0, "kind": "shallow donor"}], "formation_energy_with_fermi_level_at_valence_band_top_eV": {"+1": -0.48, "0": 0.44}, "formation_energy_with_fermi_level_in_mid_gap_eV": -0.02, "growth_for_these_energies": {"favours_the_defect": "most", "chemical_potentials_from_elements_at_0_K_eV": {"I": -1.06, "Te": -0.89}, "in_equilibrium_with": ["elemental Cd", "I₂ gas at 1000 K and 1 bar"]}}, "measured": ["Measured on CdTe (F-43m): defect level below the conduction band 14 meV (for I, donor, Te site, photoluminescence).", "Measured on CdTe (F-43m): defect level below the conduction band 14.8 meV (for I, donor, Te site, Hall effect).", "Measured on CdTe (F-43m): defect level below the conduction band 14.8 meV, or 0.0148 eV (for I, donor, Te site, Hall effect).", "Measured on CdTe (F-43m): defect level below the conduction band 14 meV, or 0.014 eV (for I, donor, Te site, photoluminescence)."], "structure": {"cell": {"a": 4.526, "c": 10.426}, "sites": [["Cd", "3c", 0.5, 0, 0], ["Te", "3d", 0.5, 0, 0.5]], "relaxed_in": "r²SCAN+rVV10", "starting_structure": "a calculated one from the Materials Project"}, "ground_state": {"method": "r²SCAN+rVV10", "program": "our DFT code", "energy_above_hull_meV_per_atom": 72, "magnetic_order": "none"}, "notes_on_the_results": {"notes": ["Aligned by the mean electrostatic potential, HSE06's valence-band top lies 0.20 eV below r²SCAN+rVV10's, and its conduction-band bottom 0.10 eV above r²SCAN+rVV10's, whose gap is 0.62 eV with the supercell's settings. These values leave out spin–orbit coupling, which narrows the ground state's gap by 0.09 eV. Unless it is said below, a deep level stays put while those edges move, so its depth changes by that edge's shift.", "The level (+1/0) is shallow: no deeper state of its electron was found by a search that began in PBEsol, and a hydrogen-like model with a calculated band mass of 0.089 free-electron masses binds it by under 0.01 eV.", "At a charge of +1, it has 4 Cd at 3.08 to 3.15 Å, where Te had 4 Cd at 2.85 Å.", "At a charge of −1 the extra electrons spread widely from each of the search's usual starting structures that settled in PBEsol, whose conduction band lies too low. So four distorted starting structures were relaxed again at a k-point where that band lies 0.36 eV higher. The lowest structure that kept those electrons localised wasn't the best at that charge back at the usual k-point. A DX centre isn't ruled out.", "With the Fermi level at the valence-band top, the formation energy is 3.27 eV at a charge of −1. By these runs that charge is never stable, and in a larger cell the defect may not keep it.", "I₂ is taken as no richer than at 1000 K and 1 bar, and all else is at 0 K. With the Fermi level less than 0.48 eV above the valence-band top its energy is below zero, so it would form until it had pushed the Fermi level back.", "The remaining notes are on the crystal's structure and ground state.", "The crystal's relaxation began in space group P3_121 with 6 atoms in the primitive cell, and ended within 0.03 Å of the higher symmetry of space group P6_422.", "The crystal lies 72 meV per atom above another structure of this formula, a measured one (COD 9008840) in space group F-43m."], "on_the_method": {"known_error": "Twenty donors' levels were 0.15 eV from measured ones on average, but the seven deeper than 0.1 eV were 0.4 off and the worst 1.4; formation energies were 0.5 eV off for Schottky and Frenkel pairs, nearly all in halides, and a like calculation of neutral oxygen vacancies was 0.8 eV off."}}, "run_times": {"this_property": ["Our DFT code, r²SCAN single point, 2 runs (6 atoms): 9 s (75 k-points) and 12 s (243 k-points) on 4 vCPUs (AMD EPYC).", "Our DFT code, r²SCAN single point with band energies, 2 runs (6 atoms, 144 k-points): 11 s (bands at 6 k-points) and 19 s (bands at 70 k-points) on 4 vCPUs (AMD EPYC).", "Our DFT code, HSE06 single point with band energies (6 atoms, 72 k-points, bands at 1 k-point): 45 s on 16 vCPUs (AMD EPYC).", "Our DFT code, r²SCAN single point with band energies (6 atoms, 144 k-points, bands at 4 k-points): 11 s on 4 vCPUs (AMD EPYC).", "Our DFT code, r²SCAN DFPT Γ-point phonons, permittivity and Born charges with their ground state (6 atoms, 144 k-points, further k-points of its own for the field's response): 56 s on 16 vCPUs (AMD EPYC).", "pydefect, finite-size charge corrections, 11 runs: 2 to 3 s each on 4 vCPUs (AMD EPYC), summing to 28 s.", "Its runs, timed or not, include those on the perfect crystal, and any on an element, but not those behind its hull of competing phases."]}}